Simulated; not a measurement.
{"formula": "Na2Au", "space_group": "I4/mcm", "property": "Mössbauer parameters", "of": {"nucleus": "197Au"}, "method": {"name": "r²SCAN", "program": "dft", "known_error": "Those of linear gold(I) were 11 to 38% too small, and those of square-planar gold(III) up to 1.9 mm/s off, most of all where the measured one is near zero."}, "notes": ["Spin–orbit coupling is left out, which can move the gradients at and beside Au. In our tests it moved some heavy elements' by next to nothing, and Bi's in Bi₂Se₃ by over half.", "The line was fitted to shifts from −1.47 to +2.45 mm/s, so one outside that range may be further off."], "structure": {"cell": {"a": 7.291, "c": 5.619}, "sites": [["Na", "8h", 0.1742, 0.6742, 0], ["Au", "4a", 0, 0, 0.25]], "relaxed_in": "r²SCAN", "starting_structure": "a calculated one from the Materials Project"}, "values": {"sites": {"Au": {"isomer_shift_mm_per_s": null, "quadrupole_splitting_mm_per_s": -3.25, "Vzz_1e21_V_per_m2": -30.6, "asymmetry": 0, "Vzz_axis": "along c (towards a neighbouring Au)"}}}, "ground_state": {"method": "r²SCAN", "program": "dft", "energy_above_hull_meV_per_atom": 0, "magnetic_order": "none"}, "notes_on_the_results": {"notes": ["The parameters are for atoms at rest. Velocities are for the γ ray of 77.3 keV. The splitting has the sign of eQVzz, for the ground level's tabulated quadrupole moment Q of +547 mb (Stone, IAEA, INDC(NDS)-0833, 2021).", "At Au the isomer shift comes out as +5.02 mm/s.", "By Löwdin's projections in the DFT code, Au's d orbitals hold 9.86 electrons, and dxy + dx²−y² − (dxz + dyz)/2 − dz² is +0.06, with z along the axis of Vzz. These counts move charge from anions to cations, so they compare only between sites with like neighbours, and to about 0.03 electron. A positive imbalance makes Vzz more positive, but uneven p orbitals, which aren't counted, often outweigh it.", "The isomer shift is against a source in Pt, from the density at the nucleus by a straight line that is fitted to the measured shifts of 12 sites. It misses those by nearly a fifth of their range, so the shift isn't given as a value."]}, "run_times": {"this_property": ["r²SCAN single point with electric field gradients (6 atoms, 2,560 k-points): 70 s on 4 vCPUs (Intel Xeon).", "r²SCAN single point with electric field gradients on a coarser k-mesh as a check (6 atoms, 1,215 k-points): 22 s on 4 vCPUs (Intel Xeon).", "r²SCAN single point (6 atoms, 9×9×9 k-mesh): 12 s on 4 vCPUs (AMD EPYC).", "Together these used 6.9 vCPU-minutes."]}}